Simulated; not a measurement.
{"formula": "Sr6AlMo3O14", "space_group": "C2", "property": "effective masses", "method": {"name": "r²SCAN+U without spin–orbit coupling or phonons, as the bare bands' conductivity masses, averaged over each edge's carriers at 300 K", "program": "The DFT code and BoltzTraP2 26.3.1"}, "notes": ["A carrier's mass is the harmonic mean over directions.", "The distance to the next band is the least at one k-point, among the states within 0.1 eV of the edge.", "The moments are held in their order, which a real crystal may have lost at 300 K. Another order, even of nearly the same energy, can halve or double a heavy mass.", "Values are capped at 50 mₑ. A heavier mass is only rough, and the interpolation's noise can make it far too light.", "The calculated cell is nearly 4 copies of a smaller one. That folds the bands, so the next band can be the same one, brought from another wavevector.", "These masses can depend strongly on the U, and with the same U two codes differed by a quarter in one of our tests. Real carriers in such a crystal may hop as small polarons, which are left out.", "The remaining notes are on the crystal's structure and ground state.", "The gap in r²SCAN+U may be too narrow, but a U on Mo or W can also open a gap in a crystal that is really a metal.", "r²SCAN+U can choose the wrong magnetic order, or give one to a crystal that really has none.", "With a U, an order of the d orbitals can distort a crystal far more than it really does."], "caution": "Some of these results are doubtful; see the notes after them.", "values": {"electron_mass_mₑ": 1.5, "electron_masses_by_direction_mₑ": {"along [101]": 0.51, "along [10−1]": "over 50", "along b": "over 50"}, "electron_density_of_states_mass_mₑ": 6.0, "effective_density_of_conduction_states_at_300_K_per_cm3": 3.7e+20, "distance_to_the_next_conduction_band_of_its_spin_eV": 0.03, "hole_mass_mₑ": 4.3, "hole_masses_by_direction_mₑ": {"along [10−1]": 1.9, "along [101]": 6.5, "along b": "over 50"}, "hole_density_of_states_mass_mₑ": 5.5, "effective_density_of_valence_states_at_300_K_per_cm3": 3.2e+20, "distance_to_the_next_valence_band_of_its_spin_eV": 0.0}, "structure": {"cell": {"a": 5.559, "b": 20.547, "c": 5.56, "beta": 90.8}, "sites": [["Sr", "2a", 0, 0, 0], ["Sr", "2a", 0, 0.176, 0], ["Sr", "2a", 0, 0.3741, 0], ["Sr", "2b", 0, 0.5006, 0.5], ["Sr", "2b", 0, 0.6764, 0.5], ["Sr", "2b", 0, 0.8695, 0.5], ["Al", "2a", 0, 0.5836, 0], ["Mo", "2a", 0, 0.7769, 0], ["Mo", "2b", 0, 0.0853, 0.5], ["Mo", "2b", 0, 0.2803, 0.5], ["O", "2a", 0, 0.4913, 0], ["O", "2a", 0, 0.6787, 0], ["O", "2a", 0, 0.8782, 0], ["O", "2b", 0, 0.1782, 0.5], ["O", "2b", 0, 0.3815, 0.5], ["O", "2b", 0, 0.9912, 0.5], ["O", "4c", 0.2082, 0.7772, 0.7164], ["O", "4c", 0.2235, 0.2784, 0.795], ["O", "4c", 0.2431, 0.5865, 0.2461], ["O", "4c", 0.2489, 0.586, 0.7561]], "relaxed_in": "r²SCAN+U (U = 2.7 eV on Mo)", "starting_structure": "a guess, made by putting other elements into another crystal's structure, and relaxing or resizing it with learned potentials"}, "ground_state": {"method": "r²SCAN+U", "program": "dft", "energy_above_hull_meV_per_atom": 4, "magnetic_order": "antiferromagnetic"}, "notes_on_the_results": {"notes": ["Electrons: 0.51 mₑ along [101], 63 along [10−1] and 120 along b, with a harmonic mean of 1.52. Their density-of-states mass, with all bands and valleys, is 6.04 mₑ. At the edge's own wavevector, the next band of its spin lies 0.08 eV higher. Among the states within 0.1 eV of the edge, that vertical distance falls to about 0.03 eV.", "Holes: 1.86 mₑ along [10−1], 6.53 along [101] and 100 along b, with a harmonic mean of 4.28. Their density-of-states mass, with all bands and valleys, is 5.48 mₑ. At the edge's own wavevector, the next band of its spin lies 0.11 eV lower. Among the states within 0.1 eV of the edge, that vertical distance falls to zero.", "The remaining notes are on the crystal's structure and ground state.", "The crystal's relaxation began in space group Amm2 with 24 atoms in the primitive cell, and didn't keep that symmetry."], "on_the_method": {"known_error": "We have no test on magnets or on bands as narrow as its holes', whose masses depend strongly on the functional and the U, and whose real carriers often hop as small polarons."}}, "run_times": {"this_property": ["r²SCAN+U single point with band energies, 8 runs (48 atoms, 96 k-points, spin-polarised): from 3.6 min (bands at 50 k-points) to 12 min (bands at 297 k-points) on 16 vCPUs, summing to 64 min.", "BoltzTraP2, band interpolation and Boltzmann transport (48 atoms, 18 bands, 579 irreducible k-points): 7 s on 4 vCPUs (AMD EPYC).", "Together these used 17 vCPU-hours."]}}